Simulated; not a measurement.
{"what": "The least recoil energy that knocks SiF₃ off a surface, as in sputtering and in the ion step of plasma atomic layer etching", "surface": "α-cristobalite SiO₂(101) with 4.9 F per nm², then modified (O replaced by 2 F: 6 in the cell, or 3.7 per nm²)", "kick": "It's given to the group SiF₃, led by its Si, along the outward normal. All its atoms get the same velocity, whereas a real collision usually hits one. Of a recoil of the Si alone, only 33% would be the motion of the group as a whole, so its threshold could be quite different.", "series": "Other records change the material, its ending, the modifier, its coverage, the kicked atoms or the angle.", "method": "Born–Oppenheimer molecular dynamics in plane-wave PAW DFT, with r²SCAN in VASP, a cutoff of 400 eV and no dipole correction. It has Γ alone, Gaussian smearing of 0.08 eV, whose free energy it follows, and the PAW files F, H, O and Si.", "search": "The kicked atoms are given one common velocity, and the rest start still, at 0 K. Velocity Verlet moves them on VASP's forces, with no thermostat and a time step that keeps each move under about 0.1 Å. As bonds stretch, the electrons are solved again from spin-polarised starts, and a lower state is taken. A trial near the threshold then goes back to about where that state became the lower. The energy that it still gains is added to the outward motion of the kicked atoms and their ligands. A trial ends once the leading atom has turned back, or has come clear, with whatever it carries, by 2.5 Å more than the covalent radii's sum and at least 4 Å, or by 0.8 Å less once it's over the whole slab and pulled by under 0.2 eV/Å. One that does neither in 1.6 ps or 700 steps, or that nears the slab's next image, counts as not leaving. One that is clear counts as leaving if it has energy to spare. That is its kinetic energy along the normal, less the binding that remains and the numerical drift of the total energy, of which a hot molecule, or one with atoms that weren't kicked, is charged only its rise's share. The binding comes from the slab and the fragment calculated apart, each neutral and as it stands. Kicks are tried until one that takes it off and one that doesn't lie within 6%. That assumes that a stronger kick never does less, which can fail where the atom runs into others or can take them with it. Where that seemed likely, a weaker kick was tried too.", "limits": "This is one site and one direction, and counts only the first flight. What leaves is taken to be neutral, and the electrons stay in their lowest state that was found. Their total spin is free to change, which a real flight may be too quick for, and would then cost more. There are no vibrations, which would spread the threshold, and no spin–orbit coupling, which would lower it for a heavy open-shell atom. It isn't the ion energy at which sputtering begins, since an ion passes on only part of its energy, and that has to be turned outwards.", "check_against_measurements": "Three thresholds in r²SCAN were checked against electron-beam damage. A threshold's largest part is the energy to free an atom, which was checked by 24 elements' cohesive energies, without zero-point or spin–orbit terms. In r²SCAN those are a mean of 0.36 eV (6%) off, and the differences between elements 0.51 eV (25%), of which 94% have the right sign. The three thresholds meet the marks that were set beforehand, and those differences miss theirs, of 20%. Neither check has a surface of this sort, so it's unchecked.", "slab": "F₂₀H₈O₅₀Si₃₂, over 163 Å². The slab was cut from the bulk crystal, with two sheets of tetrahedra. Its lowest layers are held at the bulk's places, and their cut bonds are capped with H. Its top was annealed with the learned potential PET-MAD-S 1.6, and r²SCAN+rVV10 then chose among several forms. The modified layer is the lowest, in r²SCAN+rVV10 in our DFT code, of those that learned potentials proposed after 12,755 trial structures. A plasma leaves a layer that is less ordered, and often thicker. Its lattice is r²SCAN+rVV10's, from our DFT code. Its free atoms were relaxed in r²SCAN in VASP, to a largest force of 0.04 eV/Å.", "threshold_in_r²SCAN": {"eV": 10.6, "between_eV": [10.39, 10.96], "found": "where the spare energy vanishes, by interpolation", "the_Si_leaves_just_above_it_as": "SiF₃O"}, "the_kicked_atoms": {"about": "In r²SCAN, before the kick. Bonds are judged by distance, up to 1.25 times the covalent radii's sum, but none is counted between a compound's cations, and only one for an H on a non-metal. Bader's charges scatter by about 0.1 e between like atoms.", "kicked_mass_Da": 85.1, "depth_of_the_Si_under_the_highest_atom_Å": 1.02, "bonds_to_the_rest_Å": {"Si–O": [1.6]}, "bonds_within_the_group_Å": {"Si–F": [1.57, 1.57, 1.57]}, "Bader_charges_e": {"the_kicked_Si": 3.27, "the_whole_group": 0.81, "mean_of_the_atoms_that_hold_it": {"O": -1.61}}, "the_slab's_gap_on_these_k_points_eV": 7.14}, "frozen_removal_energy": {"about": "The energy to take the kicked atoms far away with every atom frozen, theirs and the slab's, as single points on the r²SCAN structure. The slab and the free atoms are each neutral, and each the lowest that a few starting spins led to. The other methods start from r²SCAN's electronic states, and only rVV10 has long-range dispersion. Nothing relaxes, so it's more than a desorption energy.", "eV": {"r²SCAN": 6.39, "r²SCAN+rVV10": 6.62, "PBEsol": 6.42, "RPBE": 5.59, "HSE06": 6.21}, "the_methods": "agree that it costs energy", "spread_eV": 1.02, "spread_%_of_r²SCAN's": 16.0, "moments_in_r²SCAN_μB": {"free SiF₃": 1, "the slab that is left": 1.0}}, "trials_in_r²SCAN": [{"kick_eV": 9.249, "outcome": "the Si turned back", "after_fs": 243, "steps_calculated": 87, "highest_rise_of_the_group's_centre_Å": 2.39, "gained_by_changes_of_spin_state_eV": 0.02, "drift_of_the_total_energy_%_of_the_kick": 0.9}, {"kick_eV": 10.39, "outcome": "SiF₃O comes clear, but would fall back", "after_fs": 295, "steps_calculated": 106, "highest_rise_of_the_group's_centre_Å": 4.11, "kinetic_energy_along_the_normal_eV": 0.36, "binding_that_remains_eV": 0.49, "spare_eV": -0.09, "gained_by_changes_of_spin_state_eV": 0.01, "drift_of_the_total_energy_%_of_the_kick": -0.9}, {"kick_eV": 10.96, "outcome": "SiF₃O leaves", "after_fs": 252, "steps_calculated": 98, "highest_rise_of_the_group's_centre_Å": 4.12, "kinetic_energy_along_the_normal_eV": 0.55, "binding_that_remains_eV": 0.45, "spare_eV": 0.17, "gained_by_changes_of_spin_state_eV": 0.02, "drift_of_the_total_energy_%_of_the_kick": -1.4}, {"kick_eV": 11.56, "outcome": "SiF₃O leaves", "after_fs": 234, "steps_calculated": 92, "highest_rise_of_the_group's_centre_Å": 4.24, "kinetic_energy_along_the_normal_eV": 0.74, "binding_that_remains_eV": 0.49, "spare_eV": 0.22, "gained_by_changes_of_spin_state_eV": 0.02, "drift_of_the_total_energy_%_of_the_kick": 0.5}], "the_slowest_flight_that_left": {"about": "In r²SCAN, after the kick of 10.96 eV. The rise, the kinetic energy and the pull are along the normal, for the centre of mass of the kicked atoms with any ligands that hung on them, less any that have broken away. Their moment is that within the PAW spheres, which hold only part of it.", "columns": ["fs", "rise_Å", "kinetic_energy_eV", "the_cell's_potential_energy_eV", "pull_back_eV_per_Å", "moment_μB"], "rows": [[12.14, 0.58, 8.54, 1.9, 5.66, 0.0], [23.99, 1.05, 5.77, 3.72, 5.95, 0.0], [40.5, 1.56, 2.69, 6.09, 6.21, 0.0], [67.09, 2.01, 0.81, 7.31, 0.3, 0.0], [105.9, 2.51, 0.94, 7.58, -0.17, 0.02], [144.9, 3.01, 0.49, 7.89, 1.97, 0.01], [192.45, 3.51, 0.62, 8.49, -2.33, 0.02], [240.45, 4.01, 0.39, 8.23, 0.65, 0.02]], "hardest_pull_eV_per_Å": 6.23, "at_a_rise_of_Å": 1.43, "as_SiF₃O_comes_clear": {"angle_from_the_normal_deg": 35, "kinetic_energy_of_its_sideways_motion_eV": 0.28, "kinetic_energy_of_its_rotation_and_vibration_eV": 0.12, "kinetic_energy_of_the_slab_eV": 1.17, "largest_move_of_an_atom_of_the_slab_Å": 2.97}}, "tests_of_the_method": {"The frozen removal energy in r²SCAN on a shifted 2×2 mesh": {"eV": 6.4, "difference_eV": 0.01, "difference_%": 0.1}}, "structure": {"about": "In Å, with atoms counted from 0.", "cell": [[12.857, 0.0, 0.0], [-2.052, 12.692, 0.0], [0.0, 0.0, 23.0]], "symbols": ["O", "O", "O", "O", "Si", "Si", "Si", "Si", "O", "O", "O", "O", "Si", "Si", "Si", "Si", "O", "O", "O", "O", "O", "O", "O", "O", "Si", "Si", "Si", "Si", "O", "O", "O", "O", "H", "H", "H", "H", "H", "H", "H", "H", "Si", "O", "O", "O", "O", "Si", "Si", "O", "O", "Si", "Si", "F", "F", "O", "F", "Si", "O", "O", "O", "O", "Si", "Si", "O", "O", "Si", "Si", "F", "F", "O", "Si", "O", "O", "O", "O", "Si", "Si", "O", "O", "Si", "Si", "O", "F", "F", "O", "Si", "O", "O", "O", "O", "Si", "Si", "O", "O", "Si", "Si", "F", "F", "O", "F", "O", "F", "F", "F", "F", "F", "F", "F", "F", "F", "F"], "positions": [[7.535, 10.621, 3.332], [5.86, 1.102, 3.332], [11.262, 7.448, 3.332], [2.133, 4.275, 3.332], [8.264, 12.061, 3.355], [6.589, 2.542, 3.355], [-0.866, 8.888, 3.355], [2.862, 5.715, 3.355], [9.266, 0.518, 3.774], [5.539, 3.691, 3.774], [10.942, 10.037, 3.774], [1.812, 6.864, 3.774], [3.929, 9.813, 3.843], [2.254, 0.294, 3.843], [7.656, 6.64, 3.843], [11.383, 3.467, 3.843], [5.402, 9.162, 3.898], [1.675, 12.335, 3.898], [9.129, 5.989, 3.898], [0.0, 2.816, 3.898], [4.058, 11.358, 4.29], [2.383, 1.84, 4.29], [7.785, 8.186, 4.29], [11.512, 5.013, 4.29], [6.907, 9.536, 4.345], [5.232, 0.017, 4.345], [10.634, 6.363, 4.345], [1.505, 3.19, 4.345], [9.48, 12.096, 4.414], [7.806, 2.577, 4.414], [0.351, 8.923, 4.414], [4.078, 5.75, 4.414], [8.755, 12.333, 2.0], [7.08, 2.814, 2.0], [-0.375, 9.16, 2.0], [3.353, 5.987, 2.0], [3.405, 9.703, 2.474], [1.73, 0.184, 2.474], [7.132, 6.53, 2.474], [10.859, 3.357, 2.474], [9.105, 1.718, 4.85], [2.956, 9.018, 4.865], [6.927, 10.14, 5.841], [8.92, 1.133, 6.343], [5.814, 8.558, 7.647], [6.329, 10.039, 7.325], [9.425, 1.349, 7.863], [10.855, 0.633, 8.092], [2.06, 9.185, 8.335], [5.069, 7.385, 8.451], [4.816, 13.265, 9.5], [4.968, 7.786, 9.97], [4.722, 11.845, 10.174], [7.416, 10.564, 8.374], [5.078, 11.018, 7.403], [7.43, -7.798, 4.846], [1.278, -0.503, 4.864], [5.235, 0.591, 5.858], [7.257, -8.366, 6.346], [3.914, -1.024, 7.506], [4.585, 0.431, 7.323], [7.853, -8.208, 7.832], [9.321, -8.854, 7.96], [0.443, -0.238, 8.162], [3.263, -2.149, 8.46], [2.205, 3.838, 10.048], [3.315, -1.63, 9.948], [2.965, 2.5, 10.355], [5.69, 0.751, 8.435], [-0.027, -1.457, 4.85], [-6.175, 5.849, 4.865], [-2.176, 7.0, 5.838], [-0.231, -2.05, 6.337], [-3.545, 5.415, 7.405], [-2.906, 6.881, 7.262], [0.288, -1.815, 7.849], [1.741, -2.477, 8.045], [-6.957, 6.019, 8.3], [-4.077, 4.236, 8.355], [-4.314, 10.283, 9.477], [-0.781, -2.484, 8.858], [-3.998, 4.744, 9.848], [-4.642, 8.923, 10.19], [-1.932, 7.245, 8.482], [3.701, -4.624, 4.845], [-2.452, 2.675, 4.862], [1.529, 3.779, 5.861], [3.507, -5.187, 6.345], [-0.002, 2.22, 7.332], [0.748, 3.647, 7.265], [4.14, -5.024, 7.814], [5.654, -5.554, 7.839], [-3.182, 2.919, 8.177], [-0.469, 1.066, 8.352], [-1.475, 7.097, 10.012], [-0.287, 1.609, 9.824], [-0.868, 5.673, 10.255], [1.715, 3.86, 8.523], [4.65, 14.354, 10.624], [6.271, 13.425, 8.851], [-0.371, 4.77, 7.295], [-4.097, 7.933, 7.288], [3.425, 1.502, 7.448], [6.898, -9.023, 8.783], [1.222, 6.752, 8.77], [3.143, 5.073, 10.318], [1.014, 3.934, 11.063], [-4.36, 11.435, 10.548], [-0.431, 8.222, 10.348], [-2.677, 7.266, 11.004]], "held_atoms": [0, 1, 2, 3, 4, 5, 6, 7, 8, 9, 10, 11, 12, 13, 14, 15, 16, 17, 18, 19, 20, 21, 22, 23, 24, 25, 26, 27, 28, 29, 30, 31, 32, 33, 34, 35, 36, 37, 38, 39], "kicked_atoms": [65, 67, 105, 106], "direction_of_the_kick": [0, 0, 1], "moves_of_over_0.2_Å_by_the_end_of_the_trial_at_10.96_eV": {"O 47": [0.17, 0.52, -0.05], "O 48": [0.02, 0.19, -0.33], "O 53": [0.18, 0.08, -0.07], "F 54": [0.15, 0.14, 0.03], "O 59": [-0.16, 0.3, 0.1], "Si 65": [-1.66, -0.35, 4.16], "F 67": [-1.8, -0.01, 4.95], "O 73": [-0.23, 0.05, -0.04], "F 82": [-0.06, -0.16, -0.27], "O 83": [0.03, -0.28, 0.01], "O 86": [-0.1, 0.2, -0.12], "O 88": [0.67, 0.01, 0.47], "Si 89": [1.01, -0.51, -0.13], "Si 93": [0.14, 0.1, 0.15], "F 95": [-0.03, -0.24, 0.28], "F 96": [0.12, 0.23, 0.32], "O 97": [-1.11, -0.9, 4.2], "F 100": [2.6, -0.89, 1.13], "F 102": [0.43, 0.38, 0.01], "F 103": [0.09, 0.21, 0.25], "F 104": [-0.07, 0.25, -0.03], "F 105": [-1.79, -0.19, 3.91], "F 106": [-2.08, -0.33, 3.44], "F 107": [0.19, -0.29, 0.06], "F 108": [-0.32, 0.24, -0.05], "F 109": [-0.21, -0.06, -0.1]}}, "run_times": ["r²SCAN relaxation in VASP (110 atoms): 705 s on 32 vCPUs (AMD EPYC).", "single point in VASP (r²SCAN), 7 runs (105 to 110 atoms): 58 to 484 s each on 32 vCPUs (AMD EPYC, Intel Xeon).", "single points of a free atom or molecule in VASP, in several spin states (r²SCAN), 4 runs (4 to 5 atoms): 47 to 82 s each on 16 vCPUs (AMD EPYC, Intel Xeon).", "a leg of a r²SCAN trajectory in VASP, 14 runs (110 atoms): 2,213 to 5,143 s each on 32 vCPUs (AMD EPYC, Intel Xeon).", "single points in VASP (r²SCAN, r²SCAN+rVV10, PBEsol, RPBE), 2 runs (106 to 110 atoms): 125 to 333 s each on 32 vCPUs (AMD EPYC).", "single points of a free atom or molecule in VASP, in several spin states (r²SCAN, r²SCAN+rVV10, PBEsol, RPBE) (4 atoms): 66 s on 16 vCPUs (AMD EPYC).", "r²SCAN single point in VASP, with Bader's charges by critic2 (110 atoms): 144 s on 32 vCPUs (Intel Xeon).", "single points in VASP (r²SCAN, HSE06), 2 runs (106 to 110 atoms): 477 to 1,387 s each on 32 vCPUs (Intel Xeon).", "single points of a free atom or molecule in VASP, in several spin states (r²SCAN, HSE06) (4 atoms): 57 s on 16 vCPUs (Intel Xeon)."]}